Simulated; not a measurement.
{"material": "Cu(111) on Y-ended YB₂(11−21) (aluminium diboride structure)", "family": "metal films on ceramics with which they would react", "design": {"metal": "Cu(111)", "substrate": "YB2(11-21):Y"}, "interface": "Cu(111) on Y-ended YB₂(11−21) (aluminium diboride structure)", "metal_structure": "fcc", "model": "A clean film on a clean face, at 0 K. It is strained to a common cell with at least six of its atoms to a layer, and never to a smaller one or a multiple of that, even where the two lattices match, so it usually meets the face at many different sites. The work of adhesion is the work to part them, or twice the metal's surface energy if that is less. The contact angle follows from it by the Young–Dupré equation.", "method": "r²SCAN+rVV10 with PAW at 450 eV, in the DFT code. The learned potential PET-MAD searched for the face's reconstruction and the film's placing, and DFT relaxed the lowest that it found, with the ceramic's lower half held and the film's outer layers rigid. There is no dipole correction. Each material's crystal and surface energy, and an insulator's band edges, were calculated once beforehand, and aren't among this design's timed runs.", "check_against_measurements": {"summary": "This method failed its check. On 45 pairs that would react, changes in the work of adhesion were 1.3 J/m² from those of liquid drops, mostly read at second hand, where 0.45 was allowed and predicting none gives 0.94. Under half of the large changes had the right sign. The drops' works were divided by 0.78, for temperature. A real drop lies on the products of its reaction, while this film lies on the unreacted crystal. The angle was not scored, and the height and any barrier are unchecked.", "properties": {}}, "warnings": ["This face's ending names its highest atoms, or an ionic crystal's highest cation, which needn't make up its whole outer plane."], "caution": "Some of these results are doubtful; see the notes after them.", "work_of_adhesion_J_per_m2": 2.15, "work_to_part_J_per_m2": 2.15, "work_to_part_before_sides_relax_J_per_m2": 3.39, "work_to_part_by_PET_MAD_J_per_m2": 1.86, "given_back_as_sides_relax_J_per_m2": {"film": 1.16, "ceramic": 0.07}, "contact_angle_degrees": 81, "metal_surface_energy_J_per_m2": 1.85, "ceramic_surface_energy_mean_of_both_faces_J_per_m2": 2.2, "first_layer_above_highest_ceramic_atom_angstrom": 1.87, "first_layer_to_nearest_ceramic_atom": {"Cu–Y": {"least_angstrom": 2.57, "mean_angstrom": 2.92, "film_atoms": 18, "film_atoms_near_the_least": 11, "near_means_within_angstrom": 0.35}, "Cu–B": {"least_angstrom": 2.04, "mean_angstrom": 3.27, "film_atoms": 18, "film_atoms_near_the_least": 4, "near_means_within_angstrom": 0.35}}, "in_the_top_angstrom_of_a_cell_of_the_bare_face": "1 Y and 2 B", "area_angstrom2": 95.7, "film_principal_strains": [0.0212, -0.0515], "angle_as_laid_between_film_shortest_in_plane_bond_and_face_shortest_repeat_degrees": 0.0, "k_mesh": [5, 2, 1], "crystals": ["YB₂ is indexed in P6/mmm, with a = 3.294 Å, c = 3.857 Å, as DFT relaxed it. It started from the Crystallography Open Database's entry 1510853, which PET-MAD relaxed first."], "structure_relaxed_by_PET_MAD": {"cell_angstrom": [[1.863, -4.718, 0.0], [18.427, 4.718, 0.0], [0.0, 0.0, 27.638]], "elements": ["Y", "Y", "Y", "Y", "B", "B", "B", "B", "B", "B", "B", "B", "Y", "Y", "Y", "Y", "B", "B", "B", "B", "B", "B", "B", "B", "Y", "Y", "Y", "Y", "B", "B", "B", "B", "B", "B", "B", "B", "Y", "Y", "Y", "Y", "B", "B", "B", "B", "B", "B", "B", "B", "Y", "Y", "Y", "Y", "B", "B", "B", "B", "B", "B", "B", "B", "Y", "Y", "Y", "Y", "B", "B", "B", "B", "B", "B", "B", "B", "Cu", "Cu", "Cu", "Cu", "Cu", "Cu", "Cu", "Cu", "Cu", "Cu", "Cu", "Cu", "Cu", "Cu", "Cu", "Cu", "Cu", "Cu", "Cu", "Cu", "Cu", "Cu", "Cu", "Cu", "Cu", "Cu", "Cu", "Cu", "Cu", "Cu", "Cu", "Cu", "Cu", "Cu", "Cu", "Cu", "Cu", "Cu", "Cu", "Cu", "Cu", "Cu", "Cu", "Cu", "Cu", "Cu", "Cu", "Cu", "Cu", "Cu", "Cu", "Cu", "Cu", "Cu", "Cu", "Cu", "Cu", "Cu", "Cu", "Cu", "Cu", "Cu", "Cu", "Cu", "Cu", "Cu", "Cu", "Cu", "Cu", "Cu", "Cu", "Cu"], "positions_angstrom": [[17.331, 2.1, 13.599], [3.808, -2.561, 13.654], [8.865, -2.691, 13.648], [12.132, 2.072, 13.543], [18.869, -0.063, 12.608], [3.626, -0.078, 12.545], [8.724, -0.088, 12.634], [13.756, -0.037, 12.718], [14.743, 1.374, 12.674], [1.394, -3.369, 12.601], [6.43, -3.389, 12.559], [9.67, 1.342, 12.68], [16.28, -0.714, 12.27], [1.061, -0.71, 12.148], [6.114, -0.739, 12.135], [11.208, -0.737, 12.122], [16.938, 3.43, 11.301], [3.568, -1.291, 11.268], [8.653, -1.297, 11.31], [13.75, -1.277, 11.308], [15.865, 1.847, 11.318], [2.511, -2.877, 11.284], [7.574, -2.88, 11.281], [10.787, 1.842, 11.278], [18.378, 1.279, 10.498], [5.014, -3.427, 10.478], [8.239, 1.282, 10.521], [13.322, 1.291, 10.516], [15.844, 0.683, 9.81], [2.489, -4.038, 9.779], [5.704, 0.682, 9.778], [10.774, 0.689, 9.786], [18.009, 3.867, 9.795], [4.654, -0.85, 9.784], [9.729, -0.853, 9.798], [14.808, -0.842, 9.833], [15.494, 3.262, 9.006], [2.14, -1.456, 9.006], [7.212, -1.456, 9.006], [12.285, -1.456, 9.006], [16.959, 1.14, 8.278], [3.605, -3.578, 8.278], [6.814, 1.14, 8.278], [11.887, 1.14, 8.278], [17.991, 2.671, 8.316], [4.636, -2.047, 8.316], [9.709, -2.047, 8.316], [12.918, 2.671, 8.316], [19.55, 0.584, 7.358], [4.333, 0.584, 7.358], [9.405, 0.584, 7.358], [14.478, 0.584, 7.358], [16.967, 0.076, 6.926], [1.75, 0.076, 6.926], [6.822, 0.076, 6.926], [11.895, 0.076, 6.926], [14.816, 3.466, 5.886], [1.461, -1.252, 5.886], [6.534, -1.252, 5.886], [11.606, -1.252, 5.886], [17.19, 2.36, 5.53], [3.836, -2.358, 5.53], [8.908, -2.358, 5.53], [12.118, 2.36, 5.53], [18.95, 3.162, 7.083], [5.595, -1.556, 7.083], [10.668, -1.556, 7.083], [13.877, 3.162, 7.083], [17.807, -0.14, 5.5], [2.59, -0.14, 5.5], [7.662, -0.14, 5.5], [12.735, -0.14, 5.5], [22.638, -2.812, 16.061], [22.185, -0.225, 15.512], [23.435, 1.816, 16.124], [24.564, 0.35, 14.428], [25.869, 1.425, 16.077], [27.521, 3.333, 16.097], [26.742, -0.92, 15.693], [28.395, 0.916, 16.102], [29.791, 2.669, 14.94], [31.495, 4.434, 14.935], [30.181, 0.222, 14.491], [32.068, 1.994, 16.104], [33.799, 3.828, 15.751], [35.273, 5.776, 16.074], [35.027, 1.608, 14.82], [36.349, 3.565, 15.846], [19.72, 0.292, 14.512], [20.4, -1.768, 15.972], [21.327, -2.631, 18.076], [20.431, -0.218, 17.853], [22.019, 1.539, 18.073], [22.913, -0.843, 17.848], [24.474, 0.991, 18.098], [25.969, 2.906, 17.999], [25.392, -1.291, 17.946], [26.961, 0.529, 18.045], [28.535, 2.425, 18.063], [29.829, 4.289, 16.83], [29.433, -0.016, 18.093], [30.846, 1.822, 18.071], [32.327, 3.649, 17.877], [33.874, 5.445, 17.991], [33.269, 1.178, 18.008], [34.82, 3.068, 17.899], [36.398, 4.925, 18.028], [37.309, 2.604, 17.985], [18.112, 1.676, 20.082], [19.043, -0.683, 20.082], [20.573, 1.152, 20.082], [21.504, -1.207, 20.082], [23.034, 0.628, 20.082], [24.564, 2.463, 20.082], [23.966, -1.731, 20.082], [25.496, 0.104, 20.082], [27.026, 1.938, 20.082], [28.556, 3.773, 20.082], [27.957, -0.421, 20.082], [29.487, 1.414, 20.082], [31.017, 3.249, 20.082], [32.547, 5.084, 20.082], [31.949, 0.89, 20.082], [33.479, 2.725, 20.082], [35.009, 4.56, 20.082], [35.94, 2.201, 20.082], [22.636, -2.168, 22.138], [21.704, 0.191, 22.138], [23.234, 2.026, 22.138], [24.166, -0.333, 22.138], [25.695, 1.502, 22.138], [27.225, 3.336, 22.138], [26.627, -0.857, 22.138], [28.157, 0.977, 22.138], [29.687, 2.812, 22.138], [31.217, 4.647, 22.138], [30.618, 0.453, 22.138], [32.148, 2.288, 22.138], [33.678, 4.123, 22.138], [35.208, 5.958, 22.138], [34.61, 1.764, 22.138], [36.14, 3.598, 22.138], [19.243, 0.715, 22.138], [20.174, -1.644, 22.138]]}, "structure_relaxed_by_DFT": {"cell_angstrom": [[1.863, -4.718, 0.0], [18.427, 4.718, 0.0], [0.0, 0.0, 27.638]], "elements": ["Y", "Y", "Y", "Y", "B", "B", "B", "B", "B", "B", "B", "B", "Y", "Y", "Y", "Y", "B", "B", "B", "B", "B", "B", "B", "B", "Y", "Y", "Y", "Y", "B", "B", "B", "B", "B", "B", "B", "B", "Y", "Y", "Y", "Y", "B", "B", "B", "B", "B", "B", "B", "B", "Y", "Y", "Y", "Y", "B", "B", "B", "B", "B", "B", "B", "B", "Y", "Y", "Y", "Y", "B", "B", "B", "B", "B", "B", "B", "B", "Cu", "Cu", "Cu", "Cu", "Cu", "Cu", "Cu", "Cu", "Cu", "Cu", "Cu", "Cu", "Cu", "Cu", "Cu", "Cu", "Cu", "Cu", "Cu", "Cu", "Cu", "Cu", "Cu", "Cu", "Cu", "Cu", "Cu", "Cu", "Cu", "Cu", "Cu", "Cu", "Cu", "Cu", "Cu", "Cu", "Cu", "Cu", "Cu", "Cu", "Cu", "Cu", "Cu", "Cu", "Cu", "Cu", "Cu", "Cu", "Cu", "Cu", "Cu", "Cu", "Cu", "Cu", "Cu", "Cu", "Cu", "Cu", "Cu", "Cu", "Cu", "Cu", "Cu", "Cu", "Cu", "Cu", "Cu", "Cu", "Cu", "Cu", "Cu", "Cu"], "positions_angstrom": [[17.351, 2.118, 13.577], [3.777, -2.537, 13.634], [8.878, -2.683, 13.628], [12.126, 2.096, 13.509], [18.904, -0.084, 12.551], [3.667, -0.107, 12.499], [8.765, -0.096, 12.591], [13.772, -0.044, 12.68], [14.769, 1.369, 12.638], [1.42, -3.394, 12.553], [6.471, -3.414, 12.516], [9.725, 1.31, 12.618], [16.31, -0.723, 12.273], [1.091, -0.715, 12.134], [6.147, -0.754, 12.136], [11.238, -0.753, 12.125], [16.944, 3.415, 11.267], [3.577, -1.301, 11.231], [8.671, -1.305, 11.278], [13.755, -1.275, 11.275], [15.872, 1.846, 11.297], [2.523, -2.882, 11.251], [7.584, -2.885, 11.255], [10.801, 1.832, 11.26], [18.383, 1.276, 10.49], [5.028, -3.431, 10.474], [8.243, 1.273, 10.514], [13.328, 1.285, 10.508], [15.851, 0.681, 9.784], [2.498, -4.036, 9.751], [5.715, 0.681, 9.748], [10.782, 0.685, 9.76], [18.023, 3.859, 9.757], [4.67, -0.858, 9.748], [9.751, -0.862, 9.768], [14.823, -0.847, 9.795], [15.494, 3.262, 9.006], [2.14, -1.456, 9.006], [7.212, -1.456, 9.006], [12.285, -1.456, 9.006], [16.959, 1.14, 8.278], [3.605, -3.578, 8.278], [6.814, 1.14, 8.278], [11.887, 1.14, 8.278], [17.991, 2.671, 8.316], [4.636, -2.047, 8.316], [9.709, -2.047, 8.316], [12.918, 2.671, 8.316], [19.55, 0.584, 7.358], [4.333, 0.584, 7.358], [9.405, 0.584, 7.358], [14.478, 0.584, 7.358], [16.967, 0.076, 6.926], [1.75, 0.076, 6.926], [6.822, 0.076, 6.926], [11.895, 0.076, 6.926], [14.816, 3.466, 5.886], [1.461, -1.252, 5.886], [6.534, -1.252, 5.886], [11.606, -1.252, 5.886], [17.19, 2.36, 5.53], [3.836, -2.358, 5.53], [8.908, -2.358, 5.53], [12.118, 2.36, 5.53], [18.95, 3.162, 7.083], [5.595, -1.556, 7.083], [10.668, -1.556, 7.083], [13.877, 3.162, 7.083], [17.807, -0.14, 5.5], [2.59, -0.14, 5.5], [7.662, -0.14, 5.5], [12.735, -0.14, 5.5], [22.603, -2.79, 16.001], [22.155, -0.217, 15.467], [23.412, 1.814, 16.072], [24.526, 0.347, 14.401], [25.847, 1.436, 16.014], [27.51, 3.345, 16.049], [26.696, -0.921, 15.663], [28.333, 0.89, 16.05], [29.793, 2.674, 15.068], [31.482, 4.447, 14.957], [30.193, 0.261, 14.486], [32.151, 1.909, 16.062], [33.805, 3.823, 15.718], [35.272, 5.787, 16.031], [35.029, 1.611, 14.779], [36.329, 3.569, 15.802], [19.713, 0.28, 14.478], [20.359, -1.736, 15.965], [21.318, -2.651, 18.015], [20.426, -0.242, 17.883], [21.992, 1.531, 18.001], [22.894, -0.85, 17.797], [24.45, 0.989, 18.03], [25.945, 2.908, 17.937], [25.358, -1.303, 17.902], [26.91, 0.52, 17.986], [28.493, 2.411, 18.003], [29.814, 4.308, 16.911], [29.398, -0.009, 18.034], [30.814, 1.839, 17.975], [32.315, 3.644, 17.797], [33.868, 5.435, 17.93], [33.283, 1.183, 17.98], [34.819, 3.07, 17.864], [36.39, 4.919, 17.962], [37.296, 2.595, 17.948], [18.113, 1.682, 20.004], [19.045, -0.677, 20.004], [20.575, 1.158, 20.004], [21.506, -1.201, 20.004], [23.036, 0.634, 20.004], [24.566, 2.469, 20.004], [23.968, -1.725, 20.004], [25.498, 0.11, 20.004], [27.028, 1.944, 20.004], [28.558, 3.779, 20.004], [27.959, -0.415, 20.004], [29.489, 1.42, 20.004], [31.019, 3.255, 20.004], [32.549, 5.09, 20.004], [31.951, 0.896, 20.004], [33.481, 2.731, 20.004], [35.01, 4.566, 20.004], [35.942, 2.206, 20.004], [22.637, -2.162, 22.06], [21.706, 0.197, 22.06], [23.236, 2.032, 22.06], [24.167, -0.327, 22.06], [25.697, 1.508, 22.06], [27.227, 3.342, 22.06], [26.629, -0.852, 22.06], [28.159, 0.983, 22.06], [29.689, 2.818, 22.06], [31.219, 4.653, 22.06], [30.62, 0.459, 22.06], [32.15, 2.294, 22.06], [33.68, 4.129, 22.06], [35.21, 5.963, 22.06], [34.612, 1.77, 22.06], [36.142, 3.604, 22.06], [19.244, 0.721, 22.06], [20.176, -1.638, 22.06]]}, "notes_on_the_results": {"warnings": ["The first layer has been pulled out of shape. For 3 of its 18 Cu, the nearest atom of the film's other layers is 3.35 to 3.69 Å away, against 2.49 Å as it was laid. Parting the film just behind that layer wasn't calculated.", "In every placing that PET-MAD tried, some atom left its layer, so this interface is not abrupt.", "By PET-MAD's energies of known phases, these two would react, by 0.06 eV an atom. This is their contact before any new phase has grown."]}, "run_times": ["search of a film's placings with PET-MAD (144 atoms): 279 s on 16 vCPUs (AMD EPYC).", "r²SCAN+rVV10 relaxation of a slab, 6 runs (72 to 144 atoms): 67 to 3,540 s each on 16 vCPUs (AMD EPYC, Intel Xeon)."]}